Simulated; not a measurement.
{"material": "amorphous SiO₂/largely crystalline HfO₂ with an oxide layer of 75% P and 25% Ti", "family": "dipole layers between amorphous silica and largely crystalline hafnia", "design": {"dopant": "P", "codopant": "Ti", "share": 25}, "added_cations_1e14_per_cm2": {"P": 5.44, "Ti": 1.81}, "method": "Learned potentials made this structure. NEP89 quenched the two films, and PET-MAD relaxed them, and then, with every mass set to 25 u, melted the middle of the stack at 5000 K, held it at 3200 K for 4.5 ps, cooled it to 1400 K in 9 ps and then to 100 K, and relaxed it. r²SCAN at 500 eV (PAW, Γ point, dipole correction) then relaxed it for up to 12 steps, towards 0.12 eV/Å. Atoms tagged 0 stayed where the potentials put them, and those tagged 2 moved as one body. The undoped stacks' and crystalline oxides' values were calculated beforehand in the DFT code, with the same PAW files. A threshold shift is the vacuum step of a blank, which is the same stack with a layer of HfO₂, less this stack's. Each film's order is measured by the strongest Bragg peak of its outermost 12 cations, which is 1 in a perfect crystal. With only that many atoms, even a glass has a sizeable peak by chance. They are mostly atoms that are held during the melt, so either film can be less ordered nearer the layer. A cell counts only if a chain of bonds to oxygen joins the silica to the hafnia. By our own rule, a bond is within 1.25 times the sum of two covalent radii, or 3.1 Å for Ag, Cd, Hg, Tl, Pb, Bi and Po. This test wasn't applied to the blank's cells, or to those of the check against measurements. In trials with P alone, no chain of bonds joined the silica to the hafnia in 3 of 16 cells. The shift of such a cell is that of two separate faces with the oxide between them, and not of a bonded gate stack.", "check_against_measurements": "This method missed its check: for six elements, differences between mean shifts were 0.32 V off, where 0.25 was allowed and predicting no change gives 0.44. That supports a large change's direction, and not its size. The other quantities are unchecked. No measured shift was compared for P. Measured with Ti alone, in other stacks: about +0.25 V for 1 nm of its oxide (Maeng et al., Applied Physics Letters 96, 082905, 2010).", "limits": "There is no silicon channel, gate metal or fixed charge, and the layer was put at the interface by hand. The potentials have no explicit long-range electrostatics. PET-MAD's energies favour large dipoles more than r²SCAN's do, so it probably exaggerates differences between layers. The slab's free faces can set its gap. The melt's height is fixed by an assumed volume for each oxide, which the added thickness mostly repeats.", "zero_of_the_shifts": "The blank only adds HfO₂ to HfO₂, which should shift nothing, yet its vacuum step lies 0.26 ± 0.05 V from that of the stack with no layer, for an unknown cause. So the zero of these shifts is unsure by about that much, and those from the blank were mostly more negative than the measured ones.", "threshold_shift_of_all_cells_V": {"mean": -0.419, "standard_error": 0.09, "cells": 112, "mean_from_the_stack_with_no_layer": -0.178}, "r2SCAN": {"vacuum_step_hafnia_less_silica_eV": -1.456, "slab_gap_eV": 2.834, "highest_filled_state_shares": {"O": 0.93, "Si": 0.0, "Hf": 0.02, "Ti": 0.0, "P": 0.05}, "lowest_empty_state_shares": {"O": 0.22, "Si": 0.01, "Hf": 0.0, "Ti": 0.76, "P": 0.02}, "threshold_shift_V": -0.45, "largest_force_left_eV_per_angstrom": 0.111, "dopants": {"P": {"effective_coordination_number": 3.94, "oxygen_bond_angstrom": 1.537, "share_of_its_oxygens_on_Si": 0.08, "share_of_its_oxygens_on_Hf": 0.75}, "Ti": {"effective_coordination_number": 4.78, "oxygen_bond_angstrom": 1.879, "share_of_its_oxygens_on_Si": 0.1, "share_of_its_oxygens_on_Hf": 0.6}}, "strongest_Bragg_peak_of_the_outermost": {"Hf": 1.0, "Si": 0.57}, "fewest_bonds_to_cut_to_part_the_films": 4, "Si_O_Si_bridges": 46, "oxygens_on_one_Si": 4, "O_O_bonds": 0}, "structure_from_the_learned_potentials": {"cell_angstrom": [10.5, 10.5, 30.0], "elements": "O O O O O Si O Si O O O O Si O Si O Si O Si O O O O Si O Si Si Si O Si O O O Si O Si Si O Si Si O O Si O O Si O Si O O O O O O O Si Si O O O O Si O O O O O O Si O O Si O Hf O O O O Hf Hf O O Hf O O Hf O O Hf O Hf O O O O O Hf O Hf O O O O O O O Hf O O O Hf Hf Hf O O Hf O Hf Hf O O O Hf Hf Hf O O O O O O Hf Hf Hf O O Hf O O O O O O Hf O O O O O Ti O O Ti O P P O P O O O P O O O O P O P O O", "tags": "000101110101011001100000000101101110000000101101110011000101111110111101122221211211221121212222121122221221211221121212221111222112111211111212111111111111111111111111111", "positions_angstrom": [[1.98, 3.914, 7.901], [7.871, 2.614, 8.019], [5.545, 5.747, 6.523], [4.238, 7.124, 8.943], [4.013, 0.08, 5.943], [1.164, 1.83, 11.736], [3.303, 4.873, 10.126], [0.901, 5.006, 11.631], [9.98, 6.447, 5.141], [8.536, 3.253, 12.462], [4.756, 4.007, 8.29], [4.867, 0.32, 12.045], [0.583, 4.335, 8.63], [5.508, 8.782, 10.537], [3.647, 6.437, 10.269], [0.914, 9.46, 8.88], [7.845, 2.907, 6.404], [1.229, 3.44, 11.869], [2.01, 0.04, 9.457], [8.814, 4.104, 5.883], [8.344, 1.584, 5.568], [6.611, 7.559, 8.2], [1.002, 4.284, 5.487], [5.262, 9.753, 6.559], [1.362, 9.98, 6.367], [8.335, 0.04, 6.091], [10.143, 5.045, 5.982], [8.773, 1.697, 12.026], [5.351, 8.254, 5.935], [5.773, 5.252, 11.995], [9.576, 1.39, 15.431], [2.798, 0.661, 8.194], [9.906, 5.434, 12.077], [4.305, 9.437, 11.427], [2.469, 1.26, 12.506], [9.176, 7.733, 5.78], [5.084, 4.227, 6.721], [10.095, 8.07, 7.076], [2.203, 3.553, 6.313], [0.196, 9.522, 7.432], [6.27, 3.27, 6.153], [4.989, 9.603, 8.146], [3.968, 1.65, 12.032], [9.394, 0.018, 7.346], [8.536, 1.642, 10.406], [4.437, 3.743, 9.862], [2.123, 1.965, 6.008], [2.298, 7.535, 12.331], [7.871, 0.768, 12.928], [3.701, 8.438, 12.581], [6.756, 10.362, 6.43], [8.835, 9.25, 5.162], [2.405, 7.389, 10.695], [5.86, 0.082, 14.706], [10.26, 2.956, 8.803], [2.582, 0.539, 6.595], [6.294, 7.138, 6.653], [3.089, 9.868, 10.438], [7.734, 7.048, 5.972], [4.791, 6.402, 11.459], [8.446, 4.27, 10.093], [8.553, 4.666, 11.681], [7.325, 5.643, 12.085], [1.922, 5.932, 12.54], [1.255, 1.233, 10.236], [10.331, 5.324, 7.584], [3.945, 2.332, 10.531], [0.809, 5.152, 10.001], [8.74, 2.848, 9.342], [5.686, 4.071, 10.872], [3.7, 4.014, 5.905], [5.385, 8.291, 8.999], [10.09, 2.308, 18.98], [1.771, 7.329, 23.331], [5.269, 0.646, 24.859], [0.021, 0.959, 23.033], [5.268, 3.453, 24.797], [1.988, 4.415, 20.064], [8.772, 2.079, 23.326], [5.598, 2.664, 17.485], [9.88, 7.667, 16.611], [1.769, 0.646, 24.854], [3.66, 3.214, 20.572], [4.945, 10.194, 21.022], [5.272, 8.706, 24.805], [5.272, 7.33, 23.336], [0.068, 5.634, 15.211], [5.42, 7.636, 20.955], [3.522, 9.995, 24.43], [1.842, 2.23, 21.205], [0.022, 9.997, 24.429], [5.299, 4.85, 13.539], [3.52, 0.96, 23.039], [8.771, 5.894, 24.856], [5.266, 5.892, 24.859], [7.025, 8.738, 22.854], [0.18, 3.257, 20.591], [0.02, 6.212, 23.037], [7.552, 1.163, 14.853], [3.324, 6.973, 19.389], [1.769, 5.893, 24.852], [3.52, 6.213, 23.036], [1.767, 3.453, 24.792], [7.02, 6.214, 23.044], [1.003, 5.954, 17.568], [3.514, 3.483, 22.842], [0.018, 4.742, 24.421], [7.331, 1.491, 16.939], [0.02, 8.733, 22.851], [8.643, 7.664, 21.221], [1.392, 6.224, 19.496], [3.517, 4.743, 24.423], [5.269, 2.078, 23.33], [5.386, 2.32, 21.295], [4.351, 1.541, 19.198], [7.022, 9.996, 24.435], [4.599, 4.015, 18.765], [1.769, 2.078, 23.323], [7.091, 9.005, 20.667], [1.774, 8.704, 24.8], [8.769, 3.454, 24.795], [0.016, 3.484, 22.838], [7.942, 8.234, 16.869], [5.108, 6.01, 19.586], [0.011, 9.056, 20.752], [8.844, 10.237, 20.337], [7.019, 3.487, 22.844], [7.021, 0.964, 23.045], [8.772, 8.705, 24.808], [10.363, 7.664, 19.34], [10.308, 1.291, 12.375], [7.019, 4.744, 24.428], [6.87, 3.624, 20.827], [3.35, 8.678, 20.663], [7.199, 5.534, 20.14], [8.775, 0.647, 24.856], [8.447, 1.27, 18.797], [1.754, 9.862, 20.445], [4.948, 4.773, 21.111], [10.032, 5.215, 20.153], [1.733, 7.48, 15.84], [3.529, 8.736, 22.849], [1.665, 7.439, 21.237], [8.772, 7.332, 23.336], [4.752, 0.853, 16.789], [7.018, 2.722, 19.047], [7.325, 6.602, 15.821], [4.449, 2.636, 13.213], [6.86, 4.175, 16.702], [2.036, 8.962, 14.955], [6.647, 2.892, 14.35], [4.588, 3.445, 15.615], [8.751, 6.459, 19.632], [9.551, 10.398, 17.564], [5.243, 3.456, 14.262], [7.094, 5.621, 16.996], [0.72, 10.042, 15.667], [4.941, 0.162, 19.53], [1.362, 8.418, 13.31], [7.647, 8.115, 18.904], [8.388, 5.839, 17.846], [9.813, 0.026, 16.048], [8.601, 9.689, 15.453], [4.135, 9.532, 18.888], [6.478, 0.063, 19.245], [6.048, 9.118, 16.657], [0.439, 6.578, 16.261], [8.699, 2.608, 21.173], [5.102, 10.115, 15.961], [3.762, 9.46, 15.508], [5.905, 6.245, 17.753]]}, "structure_after_r2SCAN": {"cell_angstrom": [10.5, 10.5, 30.0], "elements": "O O O O O Si O Si O O O O Si O Si O Si O Si O O O O Si O Si Si Si O Si O O O Si O Si Si O Si Si O O Si O O Si O Si O O O O O O O Si Si O O O O Si O O O O O O Si O O Si O Hf O O O O Hf Hf O O Hf O O Hf O O Hf O Hf O O O O O Hf O Hf O O O O O O O Hf O O O Hf Hf Hf O O Hf O Hf Hf O O O Hf Hf Hf O O O O O O Hf Hf Hf O O Hf O O O O O O Hf O O O O O Ti O O Ti O P P O P O O O P O O O O P O P O O", "tags": "000101110101011001100000000101101110000000101101110011000101111110111101122221211211221121212222121122221221211221121212221111222112111211111212111111111111111111111111111", "positions_angstrom": [[1.98, 3.914, 7.901], [7.871, 2.614, 8.019], [5.545, 5.747, 6.523], [4.206, 7.134, 8.903], [4.013, 0.08, 5.943], [1.074, 1.798, 11.732], [3.274, 4.862, 10.101], [0.851, 4.987, 11.634], [9.98, 6.447, 5.141], [8.476, 3.24, 12.492], [4.756, 4.007, 8.29], [4.823, 0.323, 11.985], [0.583, 4.335, 8.63], [5.496, 8.769, 10.524], [3.613, 6.427, 10.219], [0.914, 9.46, 8.88], [7.845, 2.907, 6.404], [1.155, 3.41, 11.866], [1.989, 0.048, 9.45], [8.814, 4.104, 5.883], [8.344, 1.584, 5.568], [6.611, 7.559, 8.2], [1.002, 4.284, 5.487], [5.262, 9.753, 6.559], [1.362, 9.98, 6.367], [8.335, 0.04, 6.091], [10.143, 5.045, 5.982], [8.689, 1.686, 12.052], [5.351, 8.254, 5.935], [5.704, 5.242, 11.975], [9.065, 1.262, 15.562], [2.798, 0.661, 8.194], [9.859, 5.423, 12.067], [4.281, 9.418, 11.399], [2.392, 1.199, 12.457], [9.176, 7.733, 5.78], [5.084, 4.227, 6.721], [10.095, 8.07, 7.076], [2.203, 3.553, 6.313], [0.196, 9.522, 7.432], [6.27, 3.27, 6.153], [4.989, 9.603, 8.146], [3.864, 1.608, 11.917], [9.394, 0.018, 7.346], [8.512, 1.647, 10.42], [4.395, 3.722, 9.841], [2.123, 1.965, 6.008], [2.268, 7.523, 12.286], [7.716, 0.782, 12.917], [3.668, 8.404, 12.532], [6.756, 10.362, 6.43], [8.835, 9.25, 5.162], [2.36, 7.363, 10.656], [5.342, 0.086, 14.634], [10.26, 2.956, 8.803], [2.582, 0.539, 6.595], [6.294, 7.138, 6.653], [3.06, 9.853, 10.42], [7.734, 7.048, 5.972], [4.774, 6.405, 11.388], [8.416, 4.256, 10.11], [8.503, 4.647, 11.703], [7.258, 5.601, 12.116], [1.881, 5.926, 12.529], [1.186, 1.21, 10.227], [10.331, 5.324, 7.584], [3.866, 2.289, 10.419], [0.79, 5.14, 10.006], [8.735, 2.845, 9.35], [5.621, 4.034, 10.881], [3.7, 4.014, 5.905], [5.372, 8.282, 8.987], [9.276, 2.197, 18.86], [0.901, 7.206, 23.206], [4.399, 0.523, 24.734], [-0.849, 0.836, 22.907], [4.398, 3.33, 24.672], [1.14, 4.282, 19.925], [7.902, 1.956, 23.201], [4.901, 2.604, 17.353], [9.255, 7.505, 16.369], [0.899, 0.523, 24.729], [2.794, 3.07, 20.428], [4.061, 10.074, 20.9], [4.402, 8.583, 24.68], [4.402, 7.207, 23.21], [-0.481, 5.46, 15.027], [4.573, 7.507, 20.822], [2.652, 9.871, 24.305], [0.98, 2.11, 21.082], [-0.847, 9.873, 24.303], [5.119, 4.885, 13.499], [2.65, 0.837, 22.914], [7.901, 5.77, 24.731], [4.396, 5.769, 24.734], [6.155, 8.615, 22.729], [-0.672, 3.149, 20.478], [-0.849, 6.089, 22.912], [7.107, 1.077, 14.789], [2.476, 6.844, 19.277], [0.899, 5.769, 24.727], [2.65, 6.09, 22.911], [0.897, 3.33, 24.666], [6.15, 6.091, 22.918], [0.276, 5.809, 17.438], [2.644, 3.359, 22.716], [-0.852, 4.619, 24.296], [6.695, 1.409, 16.847], [-0.85, 8.61, 22.726], [7.79, 7.544, 21.114], [0.551, 6.094, 19.371], [2.647, 4.62, 24.298], [4.4, 1.955, 23.205], [4.523, 2.194, 21.164], [3.455, 1.412, 19.083], [6.152, 9.873, 24.31], [3.818, 3.889, 18.607], [0.9, 1.955, 23.198], [6.22, 8.916, 20.55], [0.904, 8.581, 24.675], [7.899, 3.331, 24.67], [-0.854, 3.361, 22.713], [7.355, 8.112, 16.81], [4.264, 5.885, 19.436], [-0.83, 8.925, 20.626], [7.992, 10.112, 20.27], [6.149, 3.364, 22.719], [6.151, 0.84, 22.92], [7.902, 8.582, 24.683], [9.515, 7.539, 19.198], [10.224, 1.258, 12.4], [6.149, 4.62, 24.302], [6.0, 3.5, 20.708], [2.496, 8.555, 20.531], [6.358, 5.389, 19.972], [7.906, 0.524, 24.731], [7.659, 1.139, 18.721], [0.901, 9.735, 20.315], [4.083, 4.642, 20.955], [9.192, 5.102, 20.034], [1.152, 7.307, 15.737], [2.659, 8.613, 22.724], [0.797, 7.32, 21.108], [7.902, 7.209, 23.211], [4.121, 0.769, 16.685], [6.211, 2.572, 18.957], [6.542, 6.563, 15.694], [4.292, 2.71, 12.996], [6.227, 4.124, 16.689], [1.512, 8.849, 14.974], [6.374, 2.883, 14.307], [4.173, 3.373, 15.401], [7.905, 6.372, 19.569], [8.837, 10.135, 17.568], [4.984, 3.465, 14.139], [6.314, 5.602, 16.876], [0.144, 9.866, 15.726], [4.071, 0.05, 19.407], [1.27, 8.417, 13.212], [6.827, 8.037, 18.827], [7.608, 5.953, 17.704], [9.229, -0.15, 16.081], [8.044, 9.579, 15.367], [3.282, 9.412, 18.753], [5.61, -0.038, 19.14], [5.495, 9.077, 16.57], [-0.178, 6.416, 16.083], [7.844, 2.476, 21.048], [4.567, 10.063, 15.856], [3.25, 9.352, 15.392], [5.079, 6.145, 17.607]]}, "notes_on_the_results": {"note": "This is one small cell. Its step scatters from cell to cell by 0.6 to 1.2 V, depending on the layer, so only the mean of many is a prediction. A state's shares are as the DFT code divides it among the atoms, and another division would give other shares. In 32 of the 112 cells in the mean, cutting 3 bonds or fewer would part the two films. The other 80 have a mean shift of −0.44 ± 0.11 V."}, "run_times": ["melt and quench of 2 cells with the learned potential PET-MAD, 64 runs (171 atoms): 2,286 to 6,537 s each on 4 vCPUs (AMD EPYC, Intel Xeon).", "r²SCAN relaxation, 127 runs (171 atoms): 95 to 1,172 s each on 16 vCPUs (AMD EPYC, Intel Xeon).", "HSE06 single point, 3 runs (171 atoms): 509 to 821 s each on 16 vCPUs (AMD EPYC, Intel Xeon)."]}